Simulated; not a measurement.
{"formula": "RaAc2MnS5", "space_group": "I4/mcm", "property": "electric field gradients and quadrupole couplings", "method": {"name": "r²SCAN+rVV10", "program": "dft", "known_error": "In our tests on 74 crystals, none a known magnet or with a U, 83 quadrupole couplings lay typically 10% from the measured ones, but small ones can be far off, and in four salts with nearly degenerate d orbitals Fe's Mössbauer splittings were mostly 1.6 to 3 times too large."}, "notes": ["The gradients are for atoms at rest. Vzz is the tensor's principal value of largest size. A coupling is the size of eQVzz/h, for the isotope's tabulated quadrupole moment Q (Stone, IAEA, INDC(NDS)-0833, 2021). A site's number counts its element's sites in the structure's order.", "We haven't compared a gradient at Ra and Ac with measurement, so the known error doesn't cover it.", "The gradients are those of the magnetic state, whose order, uneven filling of the orbitals or slight distortion can give a site a gradient or an asymmetry that the structure's symmetry forbids. Where it makes a site's atoms differ, the largest is given. An NQR line leaves out the hyperfine field of that order, which would split it.", "The values leave out spin–orbit coupling.", "The remaining notes are on the crystal's structure and ground state.", "Nearly all the compounds of Ra from which the hull is built are copies of like elements' compounds, so a missing competing phase is likelier than usual.", "Without a U, the gap in r²SCAN+rVV10 of a compound with moments on an open d shell can be several times too narrow.", "r²SCAN+rVV10 can choose the wrong magnetic order, or give one to a crystal that really has none."], "structure": {"cell": {"a": 8.242, "c": 13.944}, "sites": [["Ra", "4a", 0, 0, 0.25], ["Mn", "4b", 0, 0.5, 0.25], ["Ac", "8h", 0.1625, 0.6625, 0], ["S", "4c", 0, 0, 0], ["S", "16l", 0.1494, 0.6494, 0.3627]], "relaxed_in": "r²SCAN+rVV10", "starting_structure": "a guess, made by putting other elements into another crystal's structure, with its cell estimated from like compounds, by learned potentials and a fit to DFT's volumes"}, "values": {"sites": {"Ra": {"Vzz_1e21_V_per_m2": -8.08, "asymmetry": 0.0}, "Mn": {"Vzz_1e21_V_per_m2": -3.29, "asymmetry": 0.0, "Vzz_axis": "along c", "isotope": "55Mn", "quadrupole_coupling_size_MHz": 26.3, "highest_NQR_line_MHz": 7.88}, "Ac": {"Vzz_1e21_V_per_m2": -10.6, "asymmetry": 0.01}, "S1": {"Vzz_1e21_V_per_m2": -1.17, "asymmetry": 0.0, "isotope": "33S", "quadrupole_coupling_size_MHz": 1.97, "highest_NQR_line_MHz": 0.984}, "S2": {"Vzz_1e21_V_per_m2": 1.27, "asymmetry": 0.12, "isotope": "33S", "quadrupole_coupling_size_MHz": 2.13, "highest_NQR_line_MHz": 1.07}}}, "ground_state": {"method": "r²SCAN+rVV10", "program": "dft", "energy_above_hull_meV_per_atom": 0, "magnetic_order": "antiferromagnetic"}, "notes_on_the_results": {"notes": ["By Löwdin's projections, Mn's d orbitals hold 5.41 electrons, and dxy + dx²−y² − (dxz + dyz)/2 − dz² is −0.05, with z along the axis of Vzz. These counts move charge from anions to cations, so they compare only between sites with like neighbours, and to about 0.03 electron. A positive imbalance makes Vzz more positive, but uneven p orbitals, which aren't counted, often outweigh it."]}, "run_times": {"this_property": ["r²SCAN+rVV10 single point with electric field gradients (18 atoms, 5×5×5 k-mesh, spin-polarised): 1.8 min on 16 vCPUs (Intel Xeon).", "r²SCAN+rVV10 single point (18 atoms, 5×5×5 k-mesh, spin-polarised): 1.8 min on 16 vCPUs (Intel Xeon).", "Together these used 58 vCPU-minutes."]}}